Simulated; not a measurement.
{"formula": "BP", "space_group": "F-43m", "property": "lattice thermal conductivity", "of": {"temperature_K": 600}, "method": {"name": "the phonons' Boltzmann equation with three-phonon, four-phonon and isotope scattering, and wave-like tunnelling between branches, on forces from r²SCAN", "program": "The DFT code, phono3py 4.13 and FourPhonon 1.3, with our own scripts for the force constants", "known_error": "In our test of r²SCAN near 300 K on 44 crystals that are bonded in three dimensions, it lay typically 13% above single crystals' measured values and 50% above polycrystals', and one in ten was off by a factor of 2."}, "notes": ["The conductivity is a mean over directions, for the perfect lattice as it is at 0 K, whether or not that survives to this temperature.", "The force constants were fitted to the forces in 76 randomly displaced supercells, with Born charges found by perturbation theory with r²SCAN.", "The strongest bonds set the cubic forces' share, which says little of a loosely held atom.", "The carriers' medians are weighted by the heat that each mode carries, and that of the free path needn't be the product of the other two. These medians follow whichever modes still carry the heat, so more scattering can raise them.", "Branches are counted from the lowest at each wavevector.", "The phonons' mesh has 9,261 wavevectors, and a listed mode's share of the heat is that of all its equivalent wavevectors together. The modes nearest Γ also stand for the longer waves that the mesh misses, so their shares, and those of the lowest frequencies, depend on the mesh.", "The grains' walls are taken to scatter every phonon.", "Wavevectors q are in the reciprocal axes of the conventional cell.", "The remaining notes are on the crystal's structure and ground state.", "The gap in r²SCAN is typically 20 to 30% too narrow, by our tests."], "values": {"conductivity_W_per_m_K": 190, "isotopically_pure_conductivity_W_per_m_K": 200, "conductivity_in_100_nm_grains_W_per_m_K": 71, "lattice_thermal_diffusivity_mm2_per_s": 62, "isochoric_heat_capacity_MJ_per_m3_K": 3.03, "heat_carriers": {"median_free_path_nm": 220, "median_speed_km_per_s": 6.5, "median_lifetime_ps": 33, "percent_of_heat_capacity_that_carries_half_the_heat": 2.3}, "frequency_below_which_heat_is_carried_cm-1": {"50%": 186, "90%": 354}, "percent_of_heat_by_frequency_cm-1": {"0 to 100": 15, "100 to 150": 20, "150 to 200": 21, "200 to 250": 13, "250 to 300": 12, "300 to 350": 9, "350 to 400": 6, "over 400": 4}, "percent_of_heat_by_branch": {"1": 40, "2": 33, "3": 27, "4": 0, "5": 0, "6": 0}, "modes_that_carry_the_most_heat": [{"branch": 1, "at": "q = (2/21, 2/21, 0)", "equivalent_wavevectors": 12, "frequency_cm-1": 67, "speed_km_per_s": 6.6, "lifetime_ps": 600, "percent_of_heat": 4.6}, {"branch": 3, "at": "q = (2/21, 0, 0)", "equivalent_wavevectors": 6, "frequency_cm-1": 77, "speed_km_per_s": 11, "lifetime_ps": 290, "percent_of_heat": 3.6}, {"branch": 3, "at": "q = (1/7, 1/21, 1/21)", "equivalent_wavevectors": 24, "frequency_cm-1": 132, "speed_km_per_s": 11, "lifetime_ps": 80, "percent_of_heat": 3.1}, {"branch": 1, "at": "q = (5/21, 1/7, 1/21)", "equivalent_wavevectors": 48, "frequency_cm-1": 140, "speed_km_per_s": 6.4, "lifetime_ps": 88, "percent_of_heat": 2.1}, {"branch": 3, "at": "q = (2/21, 2/21, 0)", "equivalent_wavevectors": 12, "frequency_cm-1": 115, "speed_km_per_s": 11, "lifetime_ps": 95, "percent_of_heat": 2.0}, {"branch": 1, "at": "q = (1/7, 1/7, 1/21)", "equivalent_wavevectors": 24, "frequency_cm-1": 102, "speed_km_per_s": 6.3, "lifetime_ps": 140, "percent_of_heat": 1.6}, {"branch": 3, "at": "q = (4/21, 2/21, 0)", "equivalent_wavevectors": 24, "frequency_cm-1": 174, "speed_km_per_s": 10, "lifetime_ps": 53, "percent_of_heat": 1.6}, {"branch": 1, "at": "q = (4/21, 2/21, 2/21)", "equivalent_wavevectors": 24, "frequency_cm-1": 120, "speed_km_per_s": 6.9, "lifetime_ps": 120, "percent_of_heat": 1.6}], "heat_capacity_weighted_anharmonic_linewidth_percent_of_frequency": 0.4, "cubic_forces_at_classical_thermal_displacements_percent_of_harmonic": 15, "four_phonon_percent_of_heat_carrying_phonons_scattering": 6, "tunnelling_percent_of_conductivity": 0}, "structure": {"cell": {"a": 4.537}, "sites": [["B", "4a", 0, 0, 0], ["P", "4c", 0.25, 0.25, 0.25]], "relaxed_in": "r²SCAN", "starting_structure": "a measured one from the Crystallography Open Database"}, "measured": ["The measured thermal conductivity of the lattice is 490 W/(m K), at room temperature, by time-domain thermoreflectance, on a single crystal (Zheng et al., Advanced Functional Materials, 2018).", "Defects scatter too, so a real sample's value tends to lie below a perfect crystal's."], "ground_state": {"method": "r²SCAN", "program": "dft", "energy_above_hull_meV_per_atom": 0, "magnetic_order": "none"}, "notes_on_the_results": {"notes": ["The conductivity would be 7% higher without four-phonon scattering, and 5% lower in the relaxation-time approximation.", "Our own correction for the longest sound waves, which phono3py's mesh samples poorly, gives 6% of the conductivity.", "A separate calculation of its harmonic spectrum, by frozen waves, found no imaginary mode at its own wavevectors."]}, "run_times": {"this_property": ["Drawing of randomly displaced supercells: 1 s on 4 vCPUs (AMD EPYC).", "r²SCAN single point, 76 runs: from 3 s (22 atoms, 18 k-points) to 19 s (32 atoms, 16 k-points) on 4 vCPUs, summing to 8.3 min.", "r²SCAN single point, 4 runs (30 atoms): from 6 s (42 k-points) to 13 s (60 k-points) on 16 vCPUs (AMD EPYC), summing to 31 s.", "r²SCAN DFPT permittivity and Born charges with their ground state (2 atoms, 7×7×7 k-mesh, 8×8×8 k-mesh for the field's response in a reduced basis): 7 s on 4 vCPUs (Intel Xeon).", "phono3py and FourPhonon, phonon Boltzmann transport with three-phonon scattering and randomly sampled four-phonon processes, after a fit of force constants to given forces (2 atoms, 9,261 three-phonon q-points): 1.7 min on 16 vCPUs (AMD EPYC).", "Together these used 69 vCPU-minutes."]}}